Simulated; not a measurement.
{"material": "amorphous SiO₂/largely crystalline HfO₂ with an oxide layer of 50% Ba and 50% Y", "family": "dipole layers between amorphous silica and largely crystalline hafnia", "design": {"dopant": "Y", "codopant": "Ba", "share": 50}, "added_cations_1e14_per_cm2": {"Ba": 3.63, "Y": 3.63}, "method": "Learned potentials made this structure. NEP89 quenched the two films, and PET-MAD relaxed them, and then, with every mass set to 25 u, melted the middle of the stack at 5000 K, held it at 3200 K for 4.5 ps, cooled it to 1400 K in 9 ps and then to 100 K, and relaxed it. r²SCAN at 500 eV (PAW, Γ point, dipole correction) then relaxed it for up to 12 steps, towards 0.12 eV/Å. Atoms tagged 0 stayed where the potentials put them, and those tagged 2 moved as one body. The undoped stacks' and crystalline oxides' values were calculated beforehand in the DFT code, with the same PAW files. A threshold shift is the vacuum step of a blank, which is the same stack with a layer of HfO₂, less this stack's.", "check_against_measurements": "This method missed its check: for six elements, differences between mean shifts were 0.32 V off, where 0.25 was allowed and predicting no change gives 0.44. That supports a large change's direction, and not its size. The other quantities are unchecked. No measured shift was compared for Ba. Measured with Y alone, in other stacks: −0.14 V for 0.1 nm of its oxide, and −0.22 V for 0.7 nm (Zheng et al., IEEE Transactions on Electron Devices, 2022).", "limits": "There is no silicon channel, gate metal or fixed charge, and the layer was put at the interface by hand. The potentials have no explicit long-range electrostatics. PET-MAD's energies favour large dipoles more than r²SCAN's do, so it probably exaggerates differences between layers. The slab's free faces can set its gap. The melt's height is fixed by an assumed volume for each oxide, which the added thickness mostly repeats.", "note": "This is one small glass. Its step scatters from glass to glass by 0.6 to 1.2 V, depending on the layer, so only the mean of many is a prediction. A state's shares are as the DFT code divides it among the atoms, and another division would give other shares.", "zero_of_the_shifts": "The blank only adds HfO₂ to HfO₂, which should shift nothing, yet its vacuum step lies 0.26 ± 0.05 V from that of the stack with no layer, for an unknown cause. So the zero of these shifts is unsure by about that much, and those from the blank were mostly more negative than the measured ones.", "threshold_shift_of_all_cells_V": {"mean": -1.091, "standard_error": 0.063, "cells": 128, "mean_from_the_stack_with_no_layer": -0.827}, "r2SCAN": {"vacuum_step_hafnia_less_silica_eV": -0.854, "slab_gap_eV": 4.276, "highest_filled_state_shares": {"O": 0.95, "Si": 0.0, "Hf": 0.05, "Ba": 0.0, "Y": 0.0}, "lowest_empty_state_shares": {"O": 0.59, "Si": 0.03, "Hf": 0.08, "Ba": 0.13, "Y": 0.17}, "threshold_shift_V": -0.249, "largest_force_left_eV_per_angstrom": 0.099, "dopants": {"Ba": {"effective_coordination_number": 6.48, "oxygen_bond_angstrom": 2.763, "share_of_its_oxygens_on_Si": 0.57, "share_of_its_oxygens_on_Hf": 0.48}, "Y": {"effective_coordination_number": 4.88, "oxygen_bond_angstrom": 2.235, "share_of_its_oxygens_on_Si": 0.58, "share_of_its_oxygens_on_Hf": 0.47}}, "Si_O_Si_bridges": 42, "oxygens_on_one_Si": 12, "O_O_bonds": 0}, "structure_from_the_learned_potentials": {"cell_angstrom": [10.5, 10.5, 29.0], "elements": "O Si O Si O O Si Si O Si O Si O O O O Si O O O O Si Si O O O Si O O O O O Si O O O O Si O O O O Si O O Si Si Si O O O Si O O Si O O O O O O Si Si O O O O O Si Si Si Si O O O O O Hf O Hf O Hf O O O O Hf O O O Hf O O O Hf Hf O O O O O Hf O O O Hf O O O O O Hf Hf Hf Hf Hf Hf O O Hf O O O O Hf Hf O Hf O O Hf O Hf O O O O Hf Hf Hf O O O O Ba O O O O O Ba O O Y Y O O Ba Ba Y Y O", "tags": "110001111000001110101000011001101010100010010100000011001001111111111100121211121111221212211211111221221222122112122122212212122222111122121211111111111111111111", "positions_angstrom": [[2.38, 8.84, 13.974], [7.054, 2.65, 11.074], [5.775, 4.204, 5.361], [0.482, 7.724, 6.004], [7.397, 4.171, 7.371], [2.922, 3.364, 9.623], [5.711, 10.42, 10.881], [2.867, 2.738, 13.891], [6.684, 3.899, 12.098], [7.151, 4.893, 5.924], [1.87, 5.605, 8.24], [2.647, 4.184, 8.25], [4.549, 8.046, 6.262], [10.038, 4.964, 7.236], [6.944, 2.795, 9.469], [5.941, 5.83, 10.705], [5.843, 7.031, 9.674], [0.224, 9.252, 5.46], [7.343, 7.73, 9.649], [6.677, 8.81, 7.375], [6.136, 1.391, 11.499], [1.114, 0.074, 5.912], [10.056, 5.0, 5.604], [2.691, 8.866, 8.165], [0.391, 0.531, 7.281], [0.706, 3.006, 11.019], [2.302, 3.365, 11.098], [0.072, 7.45, 7.58], [1.223, 1.496, 5.131], [10.259, 6.055, 9.832], [10.376, 0.773, 12.142], [8.544, 4.627, 5.1], [3.39, 9.061, 9.685], [0.797, 4.043, 5.124], [3.025, 2.466, 12.255], [3.434, 2.932, 5.416], [6.887, 10.186, 9.732], [5.918, 7.465, 6.893], [4.088, 4.281, 7.514], [10.306, 6.548, 5.122], [2.541, 4.918, 11.498], [8.363, 1.619, 7.466], [0.286, 5.98, 8.26], [8.436, 5.825, 11.843], [2.669, 10.062, 5.966], [6.804, 5.542, 12.03], [9.507, 0.617, 8.088], [7.537, 9.067, 8.721], [5.611, 6.534, 8.185], [2.092, 7.518, 5.952], [8.942, 9.605, 8.193], [4.738, 3.371, 6.318], [8.647, 2.534, 11.45], [9.898, 1.192, 9.545], [7.131, 2.637, 7.855], [1.788, 3.089, 7.378], [9.826, 8.066, 11.734], [5.706, 2.26, 7.088], [6.842, 6.506, 5.956], [6.23, 6.434, 13.254], [4.302, 10.414, 10.009], [10.063, 1.829, 11.008], [2.005, 5.454, 12.919], [3.086, 6.364, 13.642], [1.799, 4.103, 13.883], [4.533, 7.911, 10.005], [5.651, 9.414, 12.172], [2.248, 8.965, 10.786], [1.289, 8.643, 15.181], [9.89, 6.498, 11.383], [1.808, 2.898, 5.74], [3.081, 8.616, 6.6], [2.408, 2.686, 19.857], [1.965, 8.983, 23.896], [7.268, 2.643, 18.328], [5.466, 8.981, 23.892], [10.466, 5.399, 17.879], [1.673, 9.329, 18.536], [8.355, 8.454, 16.852], [3.716, 2.584, 23.458], [5.887, 7.731, 18.856], [3.749, 1.064, 19.475], [7.155, 10.358, 18.204], [5.359, 8.561, 15.65], [3.718, 4.053, 22.067], [7.218, 4.052, 22.076], [3.812, 4.181, 19.514], [1.974, 6.54, 23.84], [7.391, 3.601, 15.934], [0.215, 4.056, 22.079], [7.215, 2.579, 23.463], [8.654, 6.195, 15.096], [5.425, 0.031, 20.246], [8.965, 6.539, 23.848], [3.939, 7.308, 19.764], [0.638, 1.635, 19.699], [4.184, 3.755, 17.61], [2.116, 1.063, 18.039], [1.94, 5.214, 20.246], [1.969, 3.732, 23.888], [7.22, 1.327, 21.876], [5.504, 9.322, 17.542], [3.724, 6.581, 21.882], [0.208, 1.33, 21.881], [2.001, 0.007, 20.269], [5.468, 5.17, 22.364], [0.213, 9.302, 22.082], [7.218, 6.58, 21.885], [8.594, 7.9, 19.894], [3.714, 9.301, 22.075], [8.964, 3.731, 23.896], [8.803, 3.73, 17.578], [0.343, 6.373, 19.738], [3.717, 7.832, 23.469], [9.536, 6.848, 16.706], [0.215, 7.835, 23.476], [8.966, 5.172, 22.372], [10.452, 0.096, 18.284], [5.467, 1.288, 23.828], [7.216, 7.832, 23.472], [3.714, 1.326, 21.876], [8.781, 0.306, 20.22], [7.218, 9.299, 22.078], [5.467, 6.537, 23.842], [8.867, 9.378, 18.64], [0.214, 2.584, 23.466], [5.087, 2.57, 19.849], [5.467, 10.415, 22.359], [0.218, 6.582, 21.89], [8.964, 8.983, 23.9], [1.964, 10.419, 22.365], [5.463, 3.729, 23.889], [7.33, 6.406, 19.717], [3.735, 9.08, 18.598], [1.941, 7.81, 19.917], [9.041, 5.374, 20.289], [1.964, 1.292, 23.833], [8.964, 10.419, 22.366], [6.966, 1.294, 19.75], [1.969, 5.172, 22.366], [0.456, 5.913, 12.537], [8.962, 1.288, 23.839], [1.852, 9.397, 16.497], [5.378, 5.484, 20.235], [6.122, 5.872, 15.974], [3.543, 6.06, 18.391], [9.875, 2.896, 19.07], [7.891, 5.693, 17.855], [0.083, 7.992, 18.292], [1.993, 1.597, 14.581], [9.195, 3.849, 13.976], [4.814, 0.737, 17.598], [10.146, 2.907, 16.264], [4.445, 8.107, 13.56], [0.924, 9.469, 12.342], [0.812, 7.146, 15.614], [4.174, 3.081, 14.767], [8.128, 8.501, 13.84], [2.12, 4.855, 16.453], [0.818, 1.001, 16.215], [5.536, 2.525, 16.562], [0.018, 9.537, 14.636]]}, "structure_after_r2SCAN": {"cell_angstrom": [10.5, 10.5, 29.0], "elements": "O Si O Si O O Si Si O Si O Si O O O O Si O O O O Si Si O O O Si O O O O O Si O O O O Si O O O O Si O O Si Si Si O O O Si O O Si O O O O O O Si Si O O O O O Si Si Si Si O O O O O Hf O Hf O Hf O O O O Hf O O O Hf O O O Hf Hf O O O O O Hf O O O Hf O O O O O Hf Hf Hf Hf Hf Hf O O Hf O O O O Hf Hf O Hf O O Hf O Hf O O O O Hf Hf Hf O O O O Ba O O O O O Ba O O Y Y O O Ba Ba Y Y O", "tags": "110001111000001110101000011001101010100010010100000011001001111111111100121211121111221212211211111221221222122112122122212212122222111122121211111111111111111111", "positions_angstrom": [[2.129, 8.512, 13.668], [6.988, 2.61, 11.033], [5.775, 4.204, 5.361], [0.482, 7.724, 6.004], [7.397, 4.171, 7.371], [2.944, 3.32, 9.572], [5.699, 10.386, 10.848], [2.797, 2.529, 13.698], [6.629, 3.837, 12.072], [7.151, 4.893, 5.924], [1.87, 5.605, 8.24], [2.647, 4.184, 8.25], [4.549, 8.046, 6.262], [10.038, 4.964, 7.236], [6.868, 2.781, 9.442], [5.957, 5.706, 10.564], [5.833, 7.005, 9.671], [0.224, 9.252, 5.46], [7.316, 7.739, 9.66], [6.677, 8.81, 7.375], [6.086, 1.354, 11.483], [1.114, 0.074, 5.912], [10.056, 5.0, 5.604], [2.691, 8.866, 8.165], [0.391, 0.531, 7.281], [0.654, 3.041, 10.887], [2.267, 3.311, 11.01], [0.072, 7.45, 7.58], [1.223, 1.496, 5.131], [10.229, 6.001, 9.799], [10.346, 0.888, 12.185], [8.544, 4.627, 5.1], [3.396, 9.029, 9.673], [0.797, 4.043, 5.124], [2.955, 2.296, 12.067], [3.434, 2.932, 5.416], [6.91, 10.197, 9.727], [5.918, 7.465, 6.893], [4.088, 4.281, 7.514], [10.306, 6.548, 5.122], [2.54, 4.847, 11.457], [8.363, 1.619, 7.466], [0.286, 5.98, 8.26], [8.382, 5.753, 11.751], [2.669, 10.062, 5.966], [6.761, 5.466, 11.929], [9.507, 0.617, 8.088], [7.537, 9.067, 8.721], [5.611, 6.534, 8.185], [2.092, 7.518, 5.952], [8.942, 9.605, 8.193], [4.738, 3.371, 6.318], [8.59, 2.512, 11.33], [9.925, 1.111, 9.556], [7.131, 2.637, 7.855], [1.788, 3.089, 7.378], [9.764, 7.997, 11.642], [5.706, 2.26, 7.088], [6.842, 6.506, 5.956], [6.074, 6.39, 13.054], [4.329, 10.365, 9.928], [10.04, 1.852, 10.967], [1.931, 5.293, 12.881], [3.02, 6.094, 13.724], [1.666, 3.85, 13.689], [4.495, 7.835, 10.04], [5.619, 9.356, 12.103], [2.266, 8.958, 10.78], [1.055, 8.318, 14.892], [9.844, 6.424, 11.343], [1.808, 2.898, 5.74], [3.081, 8.616, 6.6], [2.155, 2.322, 19.495], [1.702, 8.597, 23.507], [7.005, 2.339, 18.006], [5.202, 8.595, 23.503], [10.18, 5.035, 17.52], [1.421, 8.951, 18.197], [8.154, 8.189, 16.436], [3.453, 2.197, 23.07], [5.64, 7.385, 18.496], [3.489, 0.693, 19.118], [6.925, 10.043, 17.809], [5.141, 8.3, 15.343], [3.455, 3.667, 21.679], [6.954, 3.666, 21.688], [3.573, 3.807, 19.174], [1.711, 6.154, 23.452], [7.245, 3.239, 15.61], [-0.048, 3.67, 21.691], [6.952, 2.193, 23.074], [8.372, 5.888, 14.754], [5.189, -0.352, 19.853], [8.702, 6.153, 23.459], [3.692, 6.957, 19.41], [0.388, 1.27, 19.339], [3.963, 3.395, 17.284], [1.893, 0.697, 17.696], [1.671, 4.84, 19.848], [1.706, 3.346, 23.499], [6.956, 0.94, 21.488], [5.249, 9.003, 17.239], [3.461, 6.195, 21.493], [-0.055, 0.944, 21.493], [1.728, -0.363, 19.904], [5.205, 4.784, 21.976], [-0.05, 8.915, 21.694], [6.955, 6.193, 21.497], [8.31, 7.55, 19.499], [3.451, 8.915, 21.687], [8.7, 3.344, 23.507], [8.584, 3.395, 17.26], [0.083, 6.012, 19.372], [3.454, 7.446, 23.08], [9.215, 6.507, 16.375], [-0.048, 7.448, 23.087], [8.702, 4.785, 21.983], [10.225, -0.26, 17.912], [5.204, 0.901, 23.439], [6.952, 7.445, 23.084], [3.451, 0.94, 21.488], [8.522, -0.071, 19.843], [6.954, 8.912, 21.689], [5.204, 6.151, 23.453], [8.625, 9.045, 18.272], [-0.049, 2.197, 23.077], [4.836, 2.197, 19.508], [5.203, 10.029, 21.97], [-0.046, 6.196, 21.502], [8.7, 8.596, 23.511], [1.701, 10.032, 21.976], [5.2, 3.343, 23.5], [7.065, 6.049, 19.339], [3.488, 8.747, 18.289], [1.694, 7.432, 19.562], [8.769, 5.002, 19.89], [1.701, 0.905, 23.444], [8.701, 10.033, 21.977], [6.71, 0.943, 19.383], [1.705, 4.786, 21.977], [0.411, 5.805, 12.459], [8.698, 0.902, 23.45], [1.708, 9.007, 16.191], [5.129, 5.112, 19.858], [5.77, 5.478, 15.577], [3.312, 5.724, 18.028], [9.587, 2.501, 18.748], [7.614, 5.374, 17.466], [-0.181, 7.63, 17.951], [2.014, 1.322, 14.38], [9.134, 3.626, 13.767], [4.573, 0.411, 17.265], [9.984, 2.569, 15.979], [4.251, 7.952, 13.327], [0.778, 9.479, 12.184], [0.484, 6.851, 15.264], [4.12, 2.954, 14.496], [7.896, 8.366, 13.709], [1.872, 4.527, 16.238], [0.652, 0.679, 15.879], [5.377, 2.188, 16.279], [-0.131, 9.368, 14.411]]}, "run_times": ["melt and quench of 2 cells with the learned potential PET-MAD, 64 runs (162 atoms): 2,029 to 4,530 s each on 4 vCPUs (AMD EPYC, Intel Xeon).", "r²SCAN relaxation, 128 runs (162 atoms): 105 to 1,453 s each on 16 vCPUs (AMD EPYC, Intel Xeon).", "HSE06 single point, 4 runs (162 atoms): 361 to 460 s each on 16 vCPUs (AMD EPYC)."]}